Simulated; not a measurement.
{"formula": "Fe3Al2B2", "space_group": "Cmmm", "property": "phonon spectrum", "method": {"name": "harmonic phonons by finite displacements in r²SCAN", "program": "The DFT code for the forces and phonopy 4.13 for the interpolation, with our own scripts for the force constants and sums", "known_error": "In our tests on crystals that r²SCAN makes magnetic metals, the highest optical frequency at Γ, without any longitudinal shift, was typically 4% from the measured one and at worst 19% (12 crystals), but it gave a stable ferromagnet (hcp Co) a large imaginary mode in two programs."}, "notes": ["The force constants are from frozen waves at 21 distinct wavevectors, on a superlattice that is at least 11 Å across.", "The electrons are smeared by 0.15 eV, which weakens any anomaly that comes from the Fermi surface.", "The sums over the modes are given whether or not the crystal survives to each temperature, and leave out anharmonicity, thermal expansion, the electrons' part and the spins' part.", "The k-points can move a metal's low modes far: in our tests a denser mesh raised one by half in one metal, and made a large imaginary one real in another.", "An instability that the Fermi surface causes between the calculated wavevectors could be missed, as could a weak one to a uniform strain.", "The Debye temperature is that of a Debye spectrum with the same mean frequency, and can lie far from the usual one, which rests on the sound waves.", "The dispersion's lines are in the reciprocal axes of the conventional cell, and run from Γ up to the wave that doubles the primitive cell. A point with * is interpolated, which is least sure for the lowest branches, and can make a real mode imaginary.", "Wavevectors q are in the reciprocal axes of the conventional cell. After ≡ comes the shortest equivalent one.", "The remaining notes are on the crystal's structure and ground state.", "r²SCAN puts the magnetic metals Cr, Fe and Co too low in energy beside many of their compounds, so one that has been made can seem unstable, most of all where that element is among its competing phases.", "r²SCAN can give a metal moments that are too large, or that the real one lacks, and can choose the wrong order."], "caution": "Some of these results are doubtful; see the notes after them.", "values": {"has_imaginary_modes": false, "highest_frequency_cm-1": 900, "optical_frequencies_at_gamma_cm-1": [144, 151, 189, 204, 218, 242, 261, 266, 302, 305, 331, 354, 512, 548, 552, 553, 691, 891], "frequencies_at_zone_boundary_cm-1": {"q = (1, 0, 0) ≡ (0, 1, 0)": [82, 86, 97, 100, 102, 149, 209, 234, 246, 248, 291, 293, 302, 307, 376, 513, 546, 548, 554, 692, 890], "q = (1/2, 1/2, 1/2)": [167, 212, 213, 214, 232, 250, 271, 277, 279, 319, 319, 329, 339, 352, 358, 497, 498, 572, 573, 831, 832], "q = (1/2, 1/2, 0)": [172, 181, 220, 221, 222, 232, 241, 255, 257, 280, 294, 309, 326, 357, 368, 513, 515, 554, 554, 844, 844], "q = (0, 0, 1/2)": [187, 210, 211, 212, 237, 258, 260, 261, 262, 264, 293, 308, 360, 374, 377, 499, 502, 598, 649, 655, 880], "q = (1, 0, 1/2) ≡ (0, 1, 1/2)": [189, 208, 209, 218, 227, 259, 260, 261, 266, 269, 290, 324, 362, 364, 369, 498, 505, 597, 650, 655, 879]}, "dispersion_cm-1": {"(ζ, 0, 0)": {"ζ = 0": [0, 0, 0, 144, 151, 189, 204, 218, 242, 261, 266, 302, 305, 331, 354, 512, 548, 552, 553, 691, 891], "ζ = 1/4*": [136, 140, 154, 164, 192, 202, 216, 254, 277, 278, 289, 299, 300, 344, 363, 512, 550, 554, 560, 720, 899], "ζ = 1/2": [172, 181, 221, 221, 222, 232, 241, 255, 257, 285, 288, 313, 324, 357, 368, 513, 515, 554, 554, 844, 844], "ζ = 3/4*": [105, 148, 156, 167, 193, 219, 229, 251, 259, 266, 289, 295, 321, 350, 353, 513, 550, 553, 560, 718, 899], "ζ = 1": [82, 86, 97, 100, 102, 149, 209, 234, 246, 248, 291, 293, 302, 307, 376, 513, 546, 548, 554, 692, 890]}, "(0, ζ, 0)": {"ζ = 0": [0, 0, 0, 144, 151, 189, 204, 218, 242, 261, 266, 302, 305, 331, 354, 512, 548, 552, 553, 691, 891], "ζ = 1/4*": [23, 24, 31, 139, 146, 192, 197, 221, 241, 265, 265, 302, 305, 325, 359, 512, 548, 552, 553, 692, 891], "ζ = 1/2": [46, 48, 60, 126, 133, 180, 200, 229, 239, 261, 273, 302, 306, 313, 368, 512, 548, 549, 553, 692, 891], "ζ = 3/4*": [67, 70, 86, 110, 116, 161, 206, 236, 238, 254, 282, 302, 302, 306, 374, 513, 547, 548, 553, 692, 890], "ζ = 1": [82, 86, 97, 100, 102, 149, 209, 234, 246, 248, 291, 293, 302, 307, 376, 513, 546, 548, 554, 692, 890]}, "(0, 0, ζ)": {"ζ = 0": [0, 0, 0, 144, 151, 189, 204, 218, 242, 261, 266, 302, 305, 331, 354, 512, 548, 552, 553, 691, 891], "ζ = 1/8*": [69, 75, 104, 150, 164, 172, 224, 225, 261, 268, 271, 292, 301, 348, 349, 510, 539, 562, 569, 686, 887], "ζ = 1/4": [131, 139, 168, 172, 194, 198, 237, 247, 270, 282, 291, 296, 306, 340, 370, 506, 524, 577, 604, 674, 881], "ζ = 3/8*": [177, 185, 189, 199, 221, 250, 259, 260, 268, 276, 286, 301, 348, 350, 381, 501, 508, 592, 635, 663, 879], "ζ = 1/2": [187, 210, 211, 212, 237, 258, 260, 261, 262, 264, 293, 308, 360, 374, 377, 499, 502, 598, 649, 655, 880]}}, "density_of_states": {"bin_width_cm-1": 50, "percent_of_modes": [0, 1, 3, 11, 15, 20, 15, 6, 0, 1, 8, 9, 1, 2, 1, 1, 1, 4]}, "mean_frequency_cm-1": 363, "mean_frequency_by_element_cm-1": {"Fe": 238, "Al": 297, "B": 616}, "debye_temperature_of_the_mean_frequency_K": 697, "widest_gap_cm-1": 112, "branch_groups": [{"branches": 15, "range_cm-1": [0, 381], "kinetic_energy_percent": {"Fe": 59, "Al": 39}}, {"branches": 6, "range_cm-1": [493, 900], "kinetic_energy_percent": {"B": 95}}], "zero_point_energy_meV_per_atom": 67.6, "vibrational_free_energy_meV_per_atom": {"50 K": 68, "100 K": 67, "200 K": 60, "298 K": 45, "600 K": -35, "1000 K": -197}, "vibrational_entropy_J_per_K_mol_atoms": {"50 K": 0.4, "100 K": 3.0, "200 K": 10.7, "298 K": 17.6, "600 K": 32.6, "1000 K": 44.7}, "isochoric_heat_capacity_J_per_K_mol_atoms": {"50 K": 1.4, "100 K": 7.0, "200 K": 15.2, "298 K": 19.1, "600 K": 23.1, "1000 K": 24.2}, "isochoric_specific_heat_at_298_K_J_per_g_K": 0.551, "mean_on_site_force_constant_N_per_m": {"Fe": 207, "Al": 148, "B": 258}, "rms_displacement_along_one_axis_at_298_K_Å": {"Fe": 0.059, "Al": 0.068, "B": 0.064}, "rms_displacement_along_one_axis_at_0_K_Å": {"Fe": 0.038, "Al": 0.048, "B": 0.053}, "rms_displacement_by_axis_at_298_K_Å": {"Fe": {"a": 0.06, "b": 0.06, "c": 0.058}, "Al": {"a": 0.069, "b": 0.066, "c": 0.068}, "B": {"a": 0.057, "b": 0.069, "c": 0.065}}}, "structure": {"cell": {"a": 2.891, "b": 17.133, "c": 2.828}, "sites": [["Fe", "2a", 0, 0, 0], ["Fe", "4i", 0, 0.1844, 0], ["Al", "4j", 0, 0.4146, 0.5], ["B", "4j", 0, 0.2789, 0.5]], "relaxed_in": "r²SCAN", "starting_structure": "a calculated one, made by putting other elements into a structure from the Materials Project or the Crystallography Open Database and relaxing it with the learned potential PET-OMat"}, "ground_state": {"method": "r²SCAN", "program": "dft", "energy_above_hull_meV_per_atom": 29, "magnetic_order": "antiferromagnetic", "kind_of_order_is_decided_in_this_method": false}, "notes_on_the_results": {"notes": ["Those differ slightly, which adds to the error of any difference between the runs, and can by itself fail a check.", "The zone's boundary is listed only where a wave doubles the cell. The softest mode there has 78% of its kinetic energy on Fe and 15% on B, and moves the atoms mostly along c.", "The forces are those of its calculated antiferromagnetic order at 0 K.", "The remaining notes are on the crystal's structure and ground state.", "Another structure of this formula, one from OQMD in space group P2/m, lies 23 meV per atom below the crystal.", "The magnetic order is undecided, since the lowest states are too close to rank with confidence."]}, "run_times": {"this_property": ["r²SCAN single point, 93 runs (spin-polarised): from 10 s (14 atoms, 960 k-points) to 12 min (56 atoms, 240 k-points) on 16 vCPUs, summing to 7.6 h.", "r²SCAN single point, 32 runs (56 atoms, 240 k-points, spin-polarised): 30 min to 2.4 h each on 16 vCPUs, summing to 42 h.", "phonopy, phonon spectrum and thermal properties from given force constants (7 atoms): 3 s on 4 vCPUs (AMD EPYC).", "phonopy, phonon density of states from given force constants (7 atoms): 2 s on 4 vCPUs (AMD EPYC).", "phonopy, phonon dispersion from given force constants (7 atoms): 2 s on 4 vCPUs (AMD EPYC).", "Together these used 795 vCPU-hours."]}}